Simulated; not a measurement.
{"formula": "La8AuIn2", "space_group": "C2/m", "property": "optical response and colour of a metal", "method": {"name": "r²SCAN", "program": "dft", "known_error": "In our tests on 21 metals, its reflectance near 633 nm missed the measured one by 4 percentage points in the median, but by 19 to 28 in copper, TiN and AuAl₂, and in an earlier test by 38 in VN."}, "notes": ["The spectrum is that of independent particles, without local fields or spin–orbit coupling. The free electrons' damping isn't calculated, but taken as 0.1 eV. The transitions between bands are smeared by 0.1 eV, and their lifetimes, which would smooth peaks and dips, are left out.", "A reflectance is a flat surface's at normal incidence, and the colour is that of its mirror reflection in daylight. They and ε are means over polarisations. The film is free-standing and has that mean ε, and the sunlight is AM1.5G. The sphere is far smaller than the wavelength, and a value for a range is a mean over photon energy.", "r²SCAN misplaces the f levels of La, so the transitions from or to them are unreliable.", "The lowest plasmon is taken as the first energy at which ε₁ rises through zero with an ε₂ under 2, or under 5 if that zero is sharp. The strongest peak of energy loss can lie far higher. Over 8 eV ε₁ often grazes zero, so the plasmon can be many eV wide, and another zero could have counted. Its energy hasn't been tested against measurement."], "values": {"unscreened_plasma_energy_of_free_electrons_eV": 2.03, "least_unscreened_plasma_energy_over_polarisations_eV": 1.83, "polarisation_of_plasmon_and_onset": "in the direction in which the crystal conducts best", "lowest_plasmon_eV": 11.36, "interband_onset_eV": null, "reflectance_percent": {"450 nm": 65, "550 nm": 63, "633 nm": 64, "650 nm": 64}, "permittivity_at_633_nm": {"ε1": -8.4, "ε2": 24}, "interband_ε2": {"0.5 eV": 82, "0.75 eV": 57, "1 eV": 42, "1.25 eV": 37, "1.5 eV": 35, "2 eV": 23, "3 eV": 9.9, "5 eV": 4.8}, "plasmonic_quality_−ε1/ε2_at_633_nm": 0.35, "colour_CIELAB": {"L*": 83, "a*": 1, "b*": -1, "C*": 2}, "sunlight_absorbed_by_an_opaque_piece_percent": 36, "daylight_through_a_10_nm_film_percent": 21, "width_of_hyperbolic_range_eV": 0.0, "absorption_of_a_small_sphere_in_water_um2_per_um3": {"400 to 700 nm": 15, "700 to 1350 nm": 4.0}, "mean_interband_ε2_from_800_to_2500_nm": 48}, "structure": {"cell": {"a": 19.295, "b": 5.545, "c": 6.977, "beta": 105.53}, "sites": [["La", "4i", 0.0937, 0, 0.4394], ["La", "4i", 0.1566, 0, 0.9514], ["La", "4i", 0.2892, 0, 0.7506], ["La", "4i", 0.4905, 0, 0.2236], ["Au", "2a", 0, 0, 0], ["In", "4i", 0.3221, 0, 0.2986]], "relaxed_in": "r²SCAN", "starting_structure": "a calculated one from the Alexandria database"}, "ground_state": {"method": "r²SCAN", "program": "dft", "energy_above_hull_meV_per_atom": 34, "magnetic_order": "none"}, "notes_on_the_results": {"notes": ["The free electrons' plasma energy is 2.03 eV (2.4 at 21° from c, 1.8 at 37° from a and 1.8 along b). The plasmon is given for light polarised in the direction in which the crystal conducts best. That polarisation's ε₁ first rises through zero at 0.18 eV, but with an ε₂ of 252 that is too damped to count as a plasmon. The lowest zero that is sharp, or has little loss, is the plasmon at 11.36 eV.", "For light polarised in the direction in which the crystal conducts best, the ε₂ of the transitions between bands is already over 1 at 0.3 eV, the lowest energy that is looked at, so no onset is given. A clear window, in which it stays under 1 just above the plasmon, is looked for only where the plasmon lies under 5 eV.", "The absorption of a small sphere of it in water has no strong, clear peak between 0.5 and 5 eV, but rises to 95 μm² per μm³ by 5 eV. The sphere's plasmon needs ε₁ near −3.5 and a small ε₂.", "From 0.32 eV to 1.55 eV, ε₁ is negative for one polarisation and positive for another. But to count as hyperbolic it has to be larger in size than ε₂ in both, and no such range is 0.05 eV wide. Within that stretch it comes nearest at 1.34 eV, where ε is −5.8 + 36i at 32° from c and 6.2 + 37i along b."]}, "run_times": {"this_property": ["r²SCAN single point with independent-particle optics (11 atoms, 200 k-points, 100-point k-mesh for the optics, 259 bands, k·p interpolation between the k-points): 67 s on 16 vCPUs (AMD EPYC)."]}}